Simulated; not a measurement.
{"formula": "Tl3PbCl5", "space_group": "P4_1", "property": "refractive index and optical absorption", "method": {"name": "r²SCAN+rVV10 by independent particles, moved to HSE06's gap, without excitons, local fields, phonons or spin–orbit coupling", "program": "dft", "known_error": "In our tests on 54 crystals with direct gaps over 1.2 eV, it missed the refractive index measured below the gap by 3% on average, while Abbe numbers were about a quarter too high, and absorption near the edge was often only half the measured."}, "notes": ["If p, d or f levels of Tl and Pb form a band edge, spin–orbit coupling mixes them, which can brighten a weak or forbidden transition, though not one that parity forbids, and can shrink the spread between polarisations.", "The onsets share the error of HSE06's gap. In our tests on ten halides of Tl or Pb, HSE06 without spin–orbit coupling missed the measured gap by 0.3 eV on average, either way.", "In our tests on five halides of Tl or Pb, HSE06's gap with the coupling was 0.4 to 1.0 eV narrower than the measured one.", "The remaining notes are on the crystal's structure and ground state.", "Without spin–orbit coupling, the gap in r²SCAN+rVV10 of a halide of Tl or Pb is typically about 10% too narrow.", "With spin–orbit coupling a gap in r²SCAN+rVV10 is usually too narrow, so it needn't be nearer the real one than the gap without."], "caution": "Some of these results are doubtful; see the notes after them.", "structure": {"cell": {"a": 8.372, "c": 14.654}, "sites": [["Tl", "4a", -0.0007, 0.1819, 0], ["Tl", "4a", 0.1245, 0.3194, 0.5804], ["Tl", "4a", 0.1835, 0.3679, 0.2694], ["Pb", "4a", 0.2975, 0.5025, 0.8446], ["Cl", "4a", 0.0154, 0.3348, 0.7988], ["Cl", "4a", 0.0385, 0.8055, 0.9018], ["Cl", "4a", 0.1762, 0.6515, 0.6716], ["Cl", "4a", 0.1914, 0.4846, 0.0526], ["Cl", "4a", 0.3664, 0.5182, 0.4555]], "relaxed_in": "r²SCAN+rVV10", "starting_structure": "a measured one from the Crystallography Open Database"}, "values": {"refractive_index_at_long_wavelengths": 2.18, "electronic_permittivity": 4.73, "refractive_index_at_589_nm": 2.27, "refractive_index_at_589_nm_by_polarisation": {"across c": 2.26, "along c": 2.28}, "birefringence_at_long_wavelengths": 0.012, "birefringence_at_589_nm": 0.016, "abbe_number": 18, "onset_of_direct_absorption_at_1_per_μm_eV": 4.04, "onset_above_band_gap_eV": 0.11, "onset_of_direct_absorption_at_10_per_μm_eV": 4.23, "direct_absorption_at_589_nm_per_μm": 0, "efficiency_of_an_ideal_solar_cell_0.5_μm_thick_by_direct_absorption_percent": 0.0}, "ground_state": {"method": "r²SCAN+rVV10", "program": "dft", "energy_above_hull_meV_per_atom": 5, "magnetic_order": "none"}, "notes_on_the_results": {"notes": ["Every transition is moved up by 0.49 eV, which makes the least direct gap 3.94 eV, as in HSE06. That is also its band gap, to within 0.02 eV.", "The transition across r²SCAN+rVV10's least direct gap, at M, is forbidden or nearly so: its Kane energy 2|p|²/m is under 0.01 eV. The first transition at that point whose mean Kane energy is 1 eV or more lies 0.12 eV higher.", "Some polarisation reaches 1 per μm at 4.02 eV, and at 4.14 eV all of them do, a spread of 0.12 eV. By axis, it is first reached at 4.14 eV across c and 4.02 eV along c.", "Up to 11 eV, the mean ε₂, smoothed by 0.1 eV, has a peak of 9.1 at 5.9 eV.", "Spin–orbit coupling, which is left out, narrows the least direct gap by 0.50 eV, and may move the onsets by as much.", "The remaining notes are on the crystal's structure and ground state.", "Another structure of this formula, one from the Materials Project in space group P2_12_12_1, lies 5 meV per atom below the crystal.", "The ground state's band edges weren't searched for again with spin–orbit coupling, so its gap with that may be too wide."]}, "run_times": {"this_property": ["HSE06 single point with band energies (36 atoms, 8 k-points, bands at 4 k-points): 88 s on 32 vCPUs (AMD EPYC).", "r²SCAN+rVV10 single point with independent-particle optics (36 atoms, 18 k-points, 357 bands, k·p interpolation between the k-points): 1.9 min on 16 vCPUs (AMD EPYC).", "r²SCAN+rVV10 single point with independent-particle optics (36 atoms, 18 k-points, 1 k-point for the optics, 77 empty bands): 44 s on 16 vCPUs (AMD EPYC).", "Together these used 89 vCPU-minutes."]}}